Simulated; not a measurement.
{"formula": "Cu2MgSiSeS3", "space_group": "Cm", "property": "point defect", "of": {"defect": "Al on Mg's site"}, "method": {"name": "r²SCAN supercell at one k-point, searched from several starting structures in PBEsol, corrected for its size, and set against HSE06's band edges", "program": "VASP 6.6.1, with our DFT code for the band edges and the permittivity, and pydefect 0.10.1 for the correction"}, "notes": ["Charges from +1 to −1 were calculated, in a supercell of 48 atoms whose images lie 10.1 Å apart. There, at one mean-value k-point, away from Γ, VASP relaxed twelve defect structures with PBEsol, and then, with r²SCAN, the best at each charge that the defect held. A relaxation stops, often at its first step in the second functional, once it is predicted to gain under 4 meV more in the first or 8 meV in the second, and that gain is counted. One that runs out of steps may have up to 50 meV left. The size correction (after Kumagai and Oba) uses a static permittivity of 8.4 to 8.6 by axis.", "The remaining notes are on the crystal's structure and ground state.", "r²SCAN puts Cu's and Ag's filled d levels too high, so such a compound's gap is typically 0.6 to 1.1 eV too narrow, and can close."], "caution": "Some of these results are doubtful; see the notes after them.", "structure": {"cell": {"a": 7.73, "b": 7.718, "c": 6.441, "beta": 126.28}, "sites": [["Cu", "4b", 0, 0.236, 0], ["Mg", "2a", 0.4921, 0, 0.4727], ["Si", "2a", 0.9837, 0, 0.4826], ["Se", "2a", 0.3494, 0, 0.746], ["S", "2a", 0.8867, 0, 0.7336], ["S", "4b", 0.3639, 0.2769, 0.234]], "relaxed_in": "r²SCAN", "starting_structure": "a calculated one from the Open Quantum Materials Database"}, "values": {"host_band_gap_eV": 2.69, "stable_charges": [1, 0, -1], "transition_levels": [{"charges": "+1/0", "above_valence_band_eV": 2.22, "below_conduction_band_eV": 0.47}, {"charges": "0/-1", "above_valence_band_eV": 2.44, "below_conduction_band_eV": 0.24}], "formation_energy_with_fermi_level_at_valence_band_top_eV": {"+1": -0.06, "0": 2.16, "-1": 4.6}, "formation_energy_with_fermi_level_in_mid_gap_eV": 1.28, "growth_for_these_energies": {"favours_the_defect": "most", "chemical_potentials_from_elements_at_0_K_eV": {"Al": -2.14, "Mg": -2.5}, "in_equilibrium_with": ["the phases into which the crystal would decompose, in its place", "elemental Cu", "solid Cu₃SiS₄ from Alexandria", "solid Mg₂SiS₄ from the Materials Project", "solid CuAlS₂ from the Materials Project", "solid Cu₅Si₂S₇ (structure by analogy)"]}, "unpaired_electrons": {"+1": 0, "0": 1, "-1": 0}, "capture_of_a_carrier": {"charge_before": 0, "captures": "hole", "zero_phonon_line_eV": 2.22, "relaxation_energy_eV": 0.37, "mean_phonon_energy_meV": 32, "huang_rhys_factor": 11.8, "classical_barrier_to_nonradiative_capture_eV": 2.29, "emission_peak_if_radiative_eV": 1.85, "emission_width_at_300_K_eV": 0.35}}, "ground_state": {"method": "r²SCAN", "program": "our DFT code", "energy_above_hull_meV_per_atom": 15, "magnetic_order": "none"}, "notes_on_the_results": {"notes": ["Aligned by the mean electrostatic potential, HSE06's valence-band top lies 0.72 eV below r²SCAN's, and its conduction-band bottom 0.07 eV above r²SCAN's, whose gap is 1.89 eV with the supercell's settings. Unless it is said below, a deep level stays put while those edges move, so its depth changes by that edge's shift.", "At a charge of +1, it has 3 S at 2.31 to 2.35 Å and 1 Se at 2.44 Å, where Mg had 3 S at 2.47 Å and 1 Se at 2.57 Å. At a charge of 0, with one unpaired electron and 54% of the atoms' spin on one Al and two Si, it has 3 S at 2.33 to 2.39 Å and 1 Se at 2.49 Å, where Mg had 3 S at 2.47 Å and 1 Se at 2.57 Å. At a charge of −1, it has 2 S at 2.36 to 2.42 Å, 2 Cu at 2.42 Å and 1 Se at 2.46 Å, where Mg had 3 S at 2.47 Å and 1 Se at 2.57 Å (of which 1 S is now 3.22 Å away), and lies 0.9 Å off the site.", "These energies put the crystal 15 meV per atom above its competing phases of other formulas, which is within the functional's error, so it is taken as level with them, which narrows the chemical potentials' range or fixes them.", "At a charge of 0 the defect can capture a hole from the valence-band top, which frees 2.22 eV. The atoms then move, by 3.0 amu^½ Å in mass-weighted distance, and give 0.37 eV to phonons, so the emission peaks at 1.85 eV. Of that relaxation, 0.07 eV is the correction for the cell's size, mostly for the ions' polarisation beyond it. The motion and its forces are only those within the cell. By the forces that set off that motion, the phonons' mean energy is 32 meV, and so the Huang–Rhys factor is 12. That makes the band 0.26 eV wide at half its height in the cold, and 0.35 eV at 300 K. The two states' parabolas cross 2.3 eV up, which is the classical barrier to capture without light. Any error in HSE06's gap passes into these energies. Stiff modes rule the phonons' mean energy, so the Huang–Rhys factor is a lower bound. In our tests in GaN, this method's emission peaks were 0.15 to 0.9 eV too low.", "With the Fermi level less than 0.06 eV above the valence-band top its energy is below zero, so it would form until it had pushed the Fermi level back.", "The charge 0 is stable by only 0.11 eV, which is within this method's error, so it may not be stable at all. Only the nearest neighbours are listed, so longer bonds may be left out. HSE06 often makes so wide a gap too narrow, by a few tenths of an eV or, in the widest, by over 2 eV, so levels may lie further from one edge or both than is given, and one just inside the true gap may be missed. The edges' error also passes into the formation energies of charged states, and of those with a shallow or localised carrier."], "on_the_method": {"known_error": "Twenty donors' levels were 0.15 eV from measured ones on average, but the seven deeper than 0.1 eV were 0.4 off and the worst 1.4; formation energies were 0.5 eV off for Schottky and Frenkel pairs, nearly all in halides, and a like calculation of neutral oxygen vacancies was 0.8 eV off."}}, "run_times": {"this_property": ["Our DFT code, r²SCAN single point (8 atoms, 60 k-points): 10 s on 4 vCPUs (AMD EPYC).", "Our DFT code, HSE06 single point with band energies (8 atoms, 60 k-points, bands at 3 k-points): 53 s on 16 vCPUs (AMD EPYC).", "Our DFT code, r²SCAN single point with band energies (8 atoms, 128 k-points, bands at 4 k-points): 16 s on 4 vCPUs (AMD EPYC).", "Our DFT code, r²SCAN DFPT Γ-point phonons, permittivity and Born charges with their ground state (8 atoms, 100 k-points, further k-points of its own for the field's response): 38 s on 16 vCPUs (AMD EPYC).", "pydefect, finite-size charge corrections, 16 runs: 2 to 3 s each on 4 vCPUs (AMD EPYC), summing to 34 s.", "Its runs, timed or not, include those on the perfect crystal, and any on an element, but not those behind its hull of competing phases."]}}